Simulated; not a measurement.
{"formula": "CuBr", "space_group": "P6_3/mmc", "property": "refractive index and optical absorption", "method": {"name": "r²SCAN by independent particles, moved to HSE06's gap, without excitons, local fields, phonons or spin–orbit coupling", "program": "dft", "known_error": "In our tests on 54 crystals with direct gaps over 1.2 eV, it missed the refractive index measured below the gap by 3% on average, while Abbe numbers were about a quarter too high, and absorption near the edge was often only half the measured."}, "notes": ["The onsets share the error of HSE06's gap. In our tests on 80 compounds of Cu or Ag, HSE06 missed the measured gap by 0.35 eV on average, and was usually too narrow.", "The remaining notes are on the crystal's structure and ground state.", "Another structure of this formula, one from Alexandria in space group I4/m, lies 85 meV per atom below the crystal.", "r²SCAN binds monovalent Cu in halides too weakly against divalent Cu and the metal, by 0.3 to 0.5 eV for each Cu atom in our tests against measurement. So it makes the real CuCl, CuBr and CuI unstable, and halides with less Cu too stable.", "r²SCAN puts Cu's and Ag's filled d levels too high, so such a compound's gap is typically 1 to 2 eV too narrow, and can close."], "caution": "Some of these results are doubtful; see the notes after them.", "values": {"refractive_index_at_long_wavelengths": 2.22, "electronic_permittivity": 4.91, "refractive_index_at_589_nm": 2.44, "refractive_index_at_589_nm_by_polarisation": {"across c": 2.6, "along c": 2.11}, "birefringence_at_long_wavelengths": 0.274, "birefringence_at_589_nm": 0.488, "abbe_number": null, "onset_of_direct_absorption_at_1_per_μm_eV": 2.18, "onset_above_band_gap_eV": 0.11, "onset_of_direct_absorption_at_10_per_μm_eV": 3.96, "direct_absorption_at_589_nm_per_μm": 0.084, "efficiency_of_an_ideal_solar_cell_0.5_μm_thick_by_direct_absorption_percent": 18.1}, "measured": ["Measured on CuBr (γ, F-43m): electronic permittivity 4.06 (298 K).", "Measured on CuBr (F-43m): electronic permittivity 4.08 (square of refractive index).", "Measured on CuBr (F-43m): refractive index 2.116 (at 589 nm, 298 K).", "Measured on CuBr (F-43m): refractive index 2.09 (at 656 nm).", "Measured on CuBr (cubic, F-43m): refractive index 2.12.", "Measured on CuBr (F-43m): refractive index 2.12 (printed as n_e).", "Measured on CuBr (cubic, F-43m): refractive index 2.116 (at 589 nm).", "Measured on CuBr (cubic, F-43m): refractive index 2.117 (single crystal, at 589 nm, 298 K).", "Measured on CuBr (zincblende, F-43m): refractive index 2.16 (single crystal, at 535 nm, 298 K).", "Measured on CuBr (F-43m): refractive index 2.152 (at 532 nm)."], "structure": {"cell": {"a": 4.109, "c": 6.091}, "sites": [["Cu", "2b", 0, 0, 0.25], ["Br", "2c", "1/3", "2/3", 0.25]], "relaxed_in": "r²SCAN", "starting_structure": "a calculated one from the Materials Project"}, "ground_state": {"method": "r²SCAN", "program": "dft", "energy_above_hull_meV_per_atom": 91, "magnetic_order": "none"}, "notes_on_the_results": {"notes": ["Every transition is moved up by 1.24 eV, which makes the least direct gap 2.07 eV, as in HSE06. That is also its band gap.", "The transition across r²SCAN's least direct gap, at Γ, is forbidden or nearly so: its Kane energy 2|p|²/m is under 0.01 eV. The first transition at that point whose mean Kane energy is 1 eV or more lies 0.12 eV higher.", "Some polarisation reaches 1 per μm at 2.18 eV, and at 3.75 eV all of them do, a spread of 1.58 eV. By axis, it is first reached at 2.18 eV across c and 3.75 eV along c.", "Up to 9 eV, the mean ε₂, smoothed by 0.1 eV, has peaks of 8.3 at 5.2 eV and 4.7 at 7.6 eV.", "Light of 589 nm lies above the direct gap, so the index there is the real part of a complex one, which we haven't tested and which can change fast with the wavelength. The mean index rises by 0.0556 from 656 to 486 nm, for an Abbe number of 26.0, which doesn't count, since the crystal absorbs at or near those wavelengths.", "Sunlight (AM1.5G) offers 13.1 mA/cm² above the band gap of 2.07 eV, of which a film 500 nm thick on a mirror, with no reflection at its front, absorbs 11.1. With only the radiative loss of a perfect absorber with that gap, a film's efficiency would be 18.1%. That is as uncertain as the absorption near the edge.", "The shift exceeds the gap that it corrects, so the strength of the absorption near the edge is uncertain.", "The remaining notes are on the crystal's structure and ground state.", "Another structure of this formula, a measured one (COD 9013929) in space group F-43m, lies 43 meV per atom below the crystal."]}, "run_times": {"this_property": ["HSE06 single point with band energies (4 atoms, 245 k-points, bands at 1 k-point): 10 s on 16 vCPUs (AMD EPYC).", "r²SCAN single point with independent-particle optics (4 atoms, 486 k-points, 44 bands, k·p interpolation between the k-points): 17 s on 4 vCPUs (AMD EPYC).", "r²SCAN single point with independent-particle optics (4 atoms, 486 k-points, 1 k-point for the optics, 7 empty bands): 5 s on 4 vCPUs (AMD EPYC).", "Together these used 4.1 vCPU-minutes."]}}